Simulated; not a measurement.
{"formula": "Ge3N4", "space_group": "Fd-3m", "property": "relaxed structure and ground state", "method": {"name": "AM05", "program": "VASP 6.6.1", "in_general": "The crystal is relaxed with density functional theory in VASP, a plane-wave PAW code, using AM05, a GGA functional, with spin. DFT starts from a learned potential's guess (PET-MAD or PET-OMat) where that lies near the starting structure, and from the starting structure too where the guess goes far. A few collinear magnetic orders are tried wherever a moment survives, and the relaxation keeps the starting symmetry unless such an order lowers it. All this is at 0 K, for perfectly ordered crystals, without zero-point energy, spin–orbit coupling, a Hubbard U or long-range dispersion forces. VASP gives the energies, forces and stresses, and our own optimiser moves the atoms and the cell, with the stress corrected for the finite cutoff.", "caveats": ["H₂ and N₂ may have been run in smaller boxes in this functional, which moves their energies by about 4 and 3 meV per atom."]}, "structure": {"origin_choice": 2, "cell": {"a": 8.22}, "sites": [["Ge", "8a", 0.125, 0.125, 0.125], ["Ge", "16d", 0.5, 0.5, 0.5], ["N", "32e", 0.258, 0.258, 0.258]], "relaxed_in": "AM05", "starting_structure": "a calculated one from the Materials Project", "before_relaxation": {"space_group": "Fd-3m", "origin_choice": 2, "cell": {"a": 8.312}, "sites": [["Ge", "8a", 0.125, 0.125, 0.125], ["Ge", "16d", 0.5, 0.5, 0.5], ["N", "32e", 0.2582, 0.2582, 0.2582]]}}, "values": {"volume_Å3_per_atom": 9.92, "density_g_per_cm3": 6.55, "formation_energy_eV_per_atom": -0.033, "band_gap_eV": 2.17, "least_direct_gap_eV": 2.19, "magnetic_order": "none"}, "notes_on_the_results": {"notes": ["Relaxed Ge₃N₄: space group Fd-3m, 14 atoms in the primitive cell, 9.92 Å³ per atom, 6.55 g/cm³", "Neighbours: Ge1 has 4 N at 1.89 Å [GeN₄ tetrahedron]. Ge2 has 6 N at 1.99 Å [GeN₆ octahedron, angles 86 to 94°]. N has 4 Ge (1 at 1.89 and 3 at 1.99 Å). The shortest Ge–Ge distance is 2.91 Å.", "Formation energy: −0.033 eV per atom, from Ge (space group Fd-3m) and N₂ molecules.", "Magnetism: no moments survive from a start with parallel spins.", "Band gap (AM05): 2.17 eV, indirect, from a point near k = (0.57, 0.57, 0) to Γ. The least direct gap is 2.19 eV, at Γ. Here k is in the reciprocal axes of the conventional cell."]}, "run_times": {"this_calculation": ["VASP, AM05 single point, 2 runs (14 atoms): 21 s (4×4×4 k-mesh, spin-polarised, light settings) and 47 s (5×5×5 k-mesh) on 16 vCPUs.", "The learned potential PET-OMat, finite-difference Hessian to precondition DFT's relaxation (14 atoms): 10 s on 4 vCPUs (AMD EPYC).", "VASP, AM05 relaxation (14 atoms, 4×4×4 k-mesh, 3 steps): 51 s on 16 vCPUs (AMD EPYC).", "VASP, AM05 single point with band energies (14 atoms, 4×4×4 k-mesh, bands at 41 k-points): 46 s on 16 vCPUs (Intel Xeon).", "Together these used 45 vCPU-minutes."]}}